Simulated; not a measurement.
{"formula": "CaLa2Cu", "space_group": "Cmcm", "property": "orbital make-up of the electronic states", "method": {"name": "r²SCAN, with Löwdin's projections of the states", "program": "our DFT code", "known_error": "In our tests on 61 crystals, our DFT code and VASP agreed within 0.05 eV on a centre and 1 point on a share nine times in ten, but another choice of orbitals often changes a share by 10 to 60% of itself, and typically moves a centre by 0.1 eV, or by 0.3 for an early metal's d and 0.7 for a metal's p."}, "notes": ["Our DFT code projects the states on free atoms' orbitals, made orthogonal by Löwdin's method, and our own script averages over energy, so counts and shares are approximate.", "A shell's centre is the mean energy of the middle 80% of its filled states, over all its element's atoms, and its marks are the means around their 10% and 90% points. Its count includes its share of the bonds, so a formally empty shell has one too.", "Energies are from the Fermi level, and states are counted down to −12 eV, or −17 for La 5d. A shell may have gaps between its marks, so its centre is a mean and needn't be a level. Weight in a distant band can pull a mark far out, and the centre too.", "Densities of states are of both spins, and are converged to about 5%, except beside narrow peaks and in dips. Those at the Fermi level are averaged over about 0.1 eV, so beside a steep edge they take in its tail.", "The rest of the states lies in shells that aren't named, such as most elements' outer s, or in no orbital, as between the atoms. Most metals' empty p shells aren't projected on, so their neighbours' counts and shares take in part of that weight.", "The empty d shell of Ca is projected on for the shares, and not for the counts.", "The d shells of Ca and La are wide enough to take in part of the neighbours' states, so their weight in the filled states and at the Fermi level can be too high.", "The f shell of La is empty in the free atom, so its count is mixed in from other states, and its weight in the filled states and at the Fermi level depends much on the projection."], "structure": {"cell": {"a": 5.06, "b": 12.254, "c": 8.078}, "sites": [["Ca", "4c", 0, 0.0453, 0.25], ["La", "8f", 0, 0.3477, 0.0346], ["Cu", "4c", 0, 0.7938, 0.25]], "relaxed_in": "r²SCAN", "starting_structure": "a calculated one from the Alexandria database"}, "values": {"filled_shells": {"La 5d": {"electrons_per_atom": 2.6, "centre_eV": -1.2, "lower_mark_eV": -3.3, "upper_mark_eV": -0.2}, "La 4f": {"electrons_per_atom": 0.1, "centre_eV": -1.15, "lower_mark_eV": -3.4, "upper_mark_eV": -0.1}, "Cu 3d": {"electrons_per_atom": 9.7, "centre_eV": -3.27, "lower_mark_eV": -3.4, "upper_mark_eV": -3.1}}, "states_at_the_fermi_level_per_eV_per_atom": 0.91, "mean_states_per_eV_per_atom_in_ranges_from_the_fermi_level": {"−1.5 to 0 eV": 0.89, "−0.3 to 0 eV": 1.0, "0 to 0.3 eV": 0.92, "0 to 1.5 eV": 1.34}, "shares_at_the_fermi_level_percent": {"La 5d": 61, "Ca 3d": 15, "La 4f": 6, "Cu 3d": 2, "the rest": 16}, "states_at_the_fermi_level_per_eV_per_atom_of_its_element": {"Ca 3d": 0.56, "La 5d": 1.1, "La 4f": 0.1, "Cu 3d": 0.09}}, "ground_state": {"method": "r²SCAN", "program": "our DFT code", "energy_above_hull_meV_per_atom": 63, "magnetic_order": "none"}, "repeats": [{"of": "the analysis of the shells", "report": ["Our own script projected VASP's r²SCAN states of our DFT code's structure on free atoms' orbitals, made orthogonal by Löwdin's method, so counts and shares are approximate.", "Filled states per atom, of the shells that this analysis covers, with their centre, and in brackets their mean energies around the 10% and the 90% mark: La 5d, 2.6 electrons at −1.19 eV (−3.34 to −0.19); La 4f, 0.1 electrons at −1.18 eV (−3.37 to −0.11); Cu 3d, 9.7 electrons at −3.29 eV (−3.41 to −3.14).", "Energies are from the Fermi level, and states are counted down to −12 eV, or −17 for La 5d. A shell may have gaps between its marks, and a little weight in a distant band can pull either one far out. The d shell of La is wide enough to take in part of its neighbours' states, so its count can be too high. The f shell of La is empty in the free atom, so what is counted in it is mixed in from other states, and depends much on the projection."]}, {"of": "the analysis of the Fermi level", "report": ["Our own script projected VASP's r²SCAN states of our DFT code's structure on free atoms' orbitals, made orthogonal by Löwdin's method, so counts and shares are approximate.", "States at the Fermi level, per eV and per atom of each element: Ca 3d 0.562, La 5d 1.114, La 4f 0.108 and Cu 3d 0.090. So the states there are 15% Ca 3d, 61% La 5d, 6% La 4f, 2% Cu 3d and 16% in other orbitals. The d shells of Ca and La are wide enough to take in part of their neighbours' states, so their shares can be too high. The f shell of La is empty in the free atom, so its share depends much on the projection.", "All the states, of both spins, per eV and atom: 0.917 at the Fermi level. Below it they average 1.000 over 0.3 eV and 0.888 over 1.5 eV, and above it 0.910 and 1.306.", "Within 1.5 eV of the Fermi level, and averaged over about 0.1 eV, that density is highest (2.43) at the upper end of that range. It is lowest (0.38) at −1.35 eV."]}], "notes_on_the_results": {"notes": ["Within 1.5 eV of the Fermi level the density of states, per eV and atom and averaged over about 0.1 eV, is highest (2.52) at the upper end of that range. Within 1.5 eV of the Fermi level it is lowest (0.38) at −1.35 eV."]}, "run_times": {"this_property": ["Our DFT code, r²SCAN single point with density of states, 2 runs (8 atoms, 320 k-points, 1,568-point k-mesh for the density of states): 29 to 61 s each on 16 vCPUs.", "Of these, the runs added for the analysis of the shells (methods run: r²SCAN) used 16 vCPU-minutes.", "Of these, the runs added for the analysis of the Fermi level (methods run: r²SCAN) used 7.7 vCPU-minutes.", "A calculation may also rest on runs that weren't added for it."]}}